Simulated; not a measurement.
{"formula": "CaTiIr2Si", "space_group": "I-4m2", "property": "Bader charges", "method": {"name": "r²SCAN, with Bader's analysis of the density", "program": "our DFT code", "known_error": "In our tests on over 100 crystals, our DFT code's and VASP's mean charges of an element differed by 0.01 e in the median, and by about 0.3 e at most, in perchlorates, where our DFT code's match a calculation with all the electrons."}, "notes": ["A Bader charge is not an oxidation state: in a salt it's usually smaller, and in an alloy it also counts how the atoms share the space.", "Our own script averages the atoms' charges, and gives any maximum of the density on a bond between two like atoms of a non-metal or metalloid to those atoms.", "Electrons between the atoms, as in an electride, count as an atom's unless the density has a maximum there.", "The values leave out spin–orbit coupling."], "values": {"mean_charges_e": {"Ca": 1.41, "Ti": 1.47, "Ir": -1.78, "Si": 0.7}, "mean_basin_volumes_Å3": {"Ca": 12.8, "Ti": 9.9, "Ir": 26.8, "Si": 13.4}}, "structure": {"cell": {"a": 4.01, "c": 11.163}, "sites": [["Ca", "2a", 0, 0, 0], ["Ti", "2c", 0, 0.5, 0.25], ["Ir", "4e", 0, 0, 0.3814], ["Si", "2d", 0, 0.5, 0.75]], "relaxed_in": "r²SCAN", "starting_structure": "a calculated one from the Open Quantum Materials Database"}, "ground_state": {"method": "r²SCAN", "program": "our DFT code", "energy_above_hull_meV_per_atom": 69, "magnetic_order": "none"}, "run_times": {"this_property": ["Our DFT code, r²SCAN single point with Bader charges (5 atoms, 972 k-points): 18 s on 4 vCPUs (AMD EPYC)."]}}